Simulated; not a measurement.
{"formula": "MnGe13Si17P", "space_group": "Pm", "property": "orbital make-up of the electronic states", "method": {"name": "r²SCAN, with Löwdin's projections of the states", "program": "our DFT code", "known_error": "In our tests on 61 crystals, our DFT code and VASP agreed within 0.05 eV on a centre and 1 point on a share nine times in ten, but another choice of orbitals often changes a share by 10 to 60% of itself, and typically moves a centre by 0.1 eV, or by 0.3 for an early metal's d and 0.7 for a metal's p."}, "notes": ["Our DFT code projects the states on free atoms' orbitals, made orthogonal by Löwdin's method, and our own script averages over energy, so counts and shares are approximate.", "A shell's centre is the mean energy of the middle 80% of its filled states, over all its element's atoms, and its marks are the means around their 10% and 90% points. Its count includes its share of the bonds, so a formally empty shell has one too.", "The shares of the highest filled and the lowest empty state are means over any states that are degenerate with them. Those within 0.3 eV can differ, since a flatter band nearby can outweigh that state.", "The rest of the states lies in shells that aren't named, such as most elements' outer s, or in no orbital, as between the atoms. Most metals' empty p shells aren't projected on, so their neighbours' counts and shares take in part of that weight.", "The remaining notes are on the crystal's structure and ground state.", "r²SCAN can choose the wrong magnetic order, or give one to a crystal that really has none."], "caution": "The crystal's structure or ground state is in some doubt; see the notes after the results.", "structure": {"cell": {"a": 5.581, "b": 3.918, "c": 30.916, "beta": 90.45}, "sites": [["Mn", "1a", -0.0259, 0, -0.0018], ["Ge", "1a", 0.0214, 0, 0.6246], ["Ge", "1a", 0.0327, 0, 0.8787], ["Ge", "1a", 0.0115, 0, 0.1208], ["Ge", "1a", 0.2634, 0, 0.4359], ["Ge", "1a", 0.2747, 0, 0.69], ["Ge", "1b", 0.5028, 0.5, 0.1856], ["Ge", "1b", 0.5217, 0.5, 0.9388], ["Ge", "1b", 0.5248, 0.5, 0.4358], ["Ge", "1b", 0.5343, 0.5, 0.6891], ["Ge", "1b", 0.7528, 0.5, 0.1212], ["Ge", "1b", 0.7659, 0.5, 0.2495], ["Ge", "1b", 0.7771, 0.5, 0.5012], ["Ge", "1b", 0.7876, 0.5, 0.7544], ["Si", "1a", 0.0126, 0, 0.372], ["Si", "1a", 0.037, 0, 0.7544], ["Si", "1a", 0.0271, 0, 0.5006], ["Si", "1a", 0.0167, 0, 0.2486], ["Si", "1a", 0.2542, 0, 0.1858], ["Si", "1a", 0.279, 0, 0.9434], ["Si", "1a", 0.2673, 0, 0.3109], ["Si", "1a", 0.2789, 0, 0.5623], ["Si", "1a", 0.2896, 0, 0.8159], ["Si", "1a", 0.2608, 0, 0.0573], ["Si", "1b", 0.5198, 0.5, 0.5634], ["Si", "1b", 0.5103, 0.5, 0.3118], ["Si", "1b", 0.5304, 0.5, 0.8166], ["Si", "1b", 0.4932, 0.5, 0.0591], ["Si", "1b", 0.7719, 0.5, 0.6248], ["Si", "1b", 0.7844, 0.5, 0.8778], ["Si", "1b", 0.7703, 0.5, 0.3724], ["P", "1b", 0.7466, 0.5, 0.0034]], "relaxed_in": "r²SCAN", "starting_structure": "a calculated one from the Open Quantum Materials Database"}, "values": {"filled_shells": {"Mn 3d": {"electrons_per_atom": 5.5, "centre_eV": -2.82, "lower_mark_eV": -4.2, "upper_mark_eV": -0.9}, "Ge 4s": {"electrons_per_atom": 1.3, "centre_eV": -9.31, "lower_mark_eV": -11.9, "upper_mark_eV": -5.0}, "Ge 4p": {"electrons_per_atom": 2.7, "centre_eV": -3.69, "lower_mark_eV": null, "upper_mark_eV": -1.3}, "Si 3p": {"electrons_per_atom": 2.7, "centre_eV": -3.8, "lower_mark_eV": null, "upper_mark_eV": -1.4}, "P 3p": {"electrons_per_atom": 3.9, "centre_eV": -3.41, "lower_mark_eV": -6.8, "upper_mark_eV": -0.9}}, "shares_within_0.3_eV_of_the_valence_band_top_percent": {"Si 3p": 41, "Ge 4p": 34, "Mn 3d": 12, "P 3p": 6, "Ge 4s": 1, "the rest": 6}, "shares_within_0.3_eV_of_the_conduction_band_bottom_percent": {"Si 3p": 50, "Ge 4p": 13, "Mn 3d": 12, "Ge 4s": 5, "P 3p": 1, "the rest": 20}, "shares_of_the_highest_filled_state_percent": {"Ge 4p": 62, "Si 3p": 35, "the rest": 3}, "shares_of_the_lowest_empty_state_percent": {"Si 3p": 46, "Mn 3d": 12, "Ge 4p": 10, "Ge 4s": 8, "P 3p": 2, "the rest": 23}}, "ground_state": {"method": "r²SCAN", "program": "our DFT code", "energy_above_hull_meV_per_atom": 53, "magnetic_order": "antiferromagnetic"}, "notes_on_the_results": {"notes": ["Part of Ge 4p lies far down, among the s bands, which pull its lower mark down to −8.9 eV, so that isn't given as a value.", "Part of Si 3p lies far down, among the s bands, which pull its lower mark down to −8.9 eV, so that isn't given as a value.", "Energies are from the valence-band top, and states are counted down to −12 eV, or −17 for Ge 4s, Ge 4p, Si 3p and P 3p. A shell may have gaps between its marks, so its centre is a mean and needn't be a level. Weight in a distant band can pull a mark far out, and the centre too.", "The remaining notes are on the crystal's structure and ground state.", "Calculated moments can open a gap as narrow as this crystal's in one that is really a metal, as r²SCAN's do in TaSe₂, though a real gap may also be wider."]}, "run_times": {"this_property": ["Our DFT code, r²SCAN single point with density of states (64 atoms, 72 k-points, 210-point k-mesh for the density of states, spin-polarised): 45 min on 16 vCPUs (AMD EPYC)."]}}